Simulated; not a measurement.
{"formula": "TiRuO4", "space_group": "Cmmm", "property": "magnetic ground state among collinear orders", "method": {"name": "r²SCAN", "program": "dft", "known_error": "On oxides and halides that come out as metals without a U in our tests, it told rightly whether a magnet has a net moment or is an antiferromagnet in 25 of 44, and gave moments to 32 of 38 that have no magnetic order. Its competing phases and elements may have used one too. Put on one zero, their energies agreed within 0.13 meV per atom in nine of ten, but about one magnetic run in fifty ended in another state."}, "notes": ["The moments are spins alone, and a site's is that within a sphere whose radius is about 0.4 of its atom's shortest bond. That holds only a third to three quarters of a 4d or 5d ion's spin.", "A label such as O1 counts that element's sites, in the structure's order.", "Without a U, r²SCAN can turn an insulating oxide or halide with moments into a metal.", "r²SCAN can give a metal moments that are too large, or that the real one lacks, and can choose the wrong order."], "caution": "Some of these results are doubtful; see the notes after them.", "values": {"magnetic_order": "antiferromagnetic", "kind_of_order_is_decided_in_this_method": true, "net_moment_μB_per_formula_unit": 0.0, "site_moments_μB": {"Ru": [1.05, -1.05], "O1": [0.05, -0.05]}, "list_of_orders": [{"order": "spins opposed in none of the Ru–Ru pairs at 2.96 Å and all at 4.63 Å", "energy_meV_per_magnetic_atom": -22}, {"order": "the ground state's order (spins opposed in all of the Ru–Ru pairs at 2.96 Å and none at 4.63 Å)", "energy_meV_per_magnetic_atom": -8.5}, {"order": "spins opposed in all of the Ru–Ru pairs at 2.96 Å and half at 4.63 Å", "energy_meV_per_magnetic_atom": -4.6}, {"order": "parallel spins", "energy_meV_per_magnetic_atom": 0}]}, "structure": {"cell": {"a": 6.427, "b": 6.457, "c": 3.051}, "sites": [["Ti", "2a", 0, 0, 0], ["Ru", "2c", 0.5, 0, 0.5], ["O", "4h", 0.1941, 0, 0.5], ["O", "4i", 0, 0.3041, 0]], "relaxed_in": "r²SCAN", "starting_structure": "a calculated one from the Alexandria database"}, "ground_state": {"method": "r²SCAN", "program": "dft", "energy_above_hull_meV_per_atom": 62}, "notes_on_the_results": {"notes": ["By their coarse meshes of k-points, the list's energies can be several meV off.", "Spins are opposed in all of the Ru–Ru pairs at 3.05 Å. The spins form alternating (001) layers, 3.1 Å apart.", "This is the lowest state found from nine collinear starts. The list's distances and energies, per Ru, are from rougher runs with fewer k-points, on the structure relaxed from parallel spins. With the two compared states relaxed and with the full k-points, this state lies 84 meV per Ru below parallel spins. The order that is lowest in the list ends 59 meV per Ru above this one. The list leaves out further states, from +6.0 up.", "This order ends lower than in the list, after a relaxation that strains the crystal by up to 3.0%.", "The ground state leaves out spin–orbit coupling, which is strong on Ru, and can change or remove the moments, and with them the order and any gap."]}}